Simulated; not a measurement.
{"formula": "Ba2CuGaS4", "space_group": "P2_1/m", "property": "spin–orbit splittings at the band edges", "method": {"name": "r²SCAN with spin–orbit coupling", "program": "dft", "known_error": "In our tests on 11 semiconductors with no atom heavier than tellurium, r²SCAN's split-off energies were typically 5% under the measured ones (in Carrier and Wei, arXiv:cond-mat/0403409), while its gaps are usually too narrow, and its spin splittings have had only one test against measurement (Sakano et al., arXiv:1205.3005)."}, "notes": ["The bands, and so the gap, were made self-consistent with spin–orbit coupling, with no atom moved.", "The crystal has an inversion, which with time reversal keeps every level twofold, so no band's spins are split.", "Coordinates of k are in the reciprocal axes of the conventional cell.", "The remaining notes are on the crystal's structure and ground state.", "r²SCAN puts Cu's and Ag's filled d levels too high, so such a compound's gap is typically 0.6 to 1.1 eV too narrow, and can close."], "values": {"r²SCAN_gap_without_the_coupling_eV": 1.72, "r²SCAN_gap_with_the_coupling_eV": 1.72, "valence_top_at": "Γ", "conduction_bottom_at": "zone-boundary point k = (0.5, 0, 0)", "valence_spin_splitting_meV": 0, "valence_spin_splitting_coefficient_α_eV_Å": 0, "conduction_spin_splitting_meV": 0, "conduction_spin_splitting_coefficient_α_eV_Å": 0}, "structure": {"cell": {"a": 7.243, "b": 6.963, "c": 8.046, "beta": 106.23}, "sites": [["Ba", "2e", 0.2429, 0.25, 0.4377], ["Ba", "2e", 0.2555, 0.25, 0.9369], ["Cu", "2e", 0.737, 0.25, 0.3087], ["Ga", "2e", 0.7129, 0.25, 0.8024], ["S", "2e", 0.891, 0.25, 0.0917], ["S", "2e", 0.8915, 0.25, 0.6032], ["S", "4f", 0.4933, 0.003, 0.2513]], "relaxed_in": "r²SCAN", "starting_structure": "a guess, made by putting other elements into another crystal's structure, and relaxing or resizing it with learned potentials"}, "ground_state": {"method": "r²SCAN", "program": "dft", "energy_above_hull_meV_per_atom": 7, "magnetic_order": "none"}, "notes_on_the_results": {"notes": ["Without the coupling, the valence edge at Γ has three levels within 168 meV. With it, the second pair of levels there lies 146 meV lower than the first, and the third 178 meV lower. The closest fit to one threefold level has a split-off energy of 41 meV. That doesn't count as a value, since unrelated levels can fit so small an energy by chance.", "Without the coupling, the conduction edge isn't a threefold level that lies clear of the other bands, so it gets no split-off energy."]}, "run_times": {"this_property": ["r²SCAN+SOC single point with band energies (16 atoms, 24 k-points, with a search for the band edges over many further k-points): 23 s on 16 vCPUs (AMD EPYC)."]}}